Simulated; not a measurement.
{"formula": "Rh2PtZn", "space_group": "I-4m2", "property": "optical response and colour of a metal", "method": {"name": "r²SCAN", "program": "dft", "known_error": "In our tests on 21 metals, its reflectance near 633 nm missed the measured one by 4 percentage points in the median, but by 19 to 28 in copper, TiN and AuAl₂, and in an earlier test by 38 in VN."}, "notes": ["The spectrum is that of independent particles, without local fields or spin–orbit coupling. The free electrons' damping isn't calculated, but taken as 0.1 eV. The transitions between bands are smeared by 0.1 eV, and their lifetimes, which would smooth peaks and dips, are left out.", "A reflectance is a flat surface's at normal incidence, and the colour is that of its mirror reflection in daylight. They and ε are means over polarisations. The film is free-standing and has that mean ε, and the sunlight is AM1.5G. The sphere is far smaller than the wavelength, and a value for a range is a mean over photon energy. The dip is the lowest clear local minimum from 390 to 750 nm, and its place is only rough.", "The lowest plasmon is taken as the first energy at which ε₁ rises through zero with an ε₂ under 2, or under 5 if that zero is sharp. The strongest peak of energy loss can lie far higher. Over 8 eV ε₁ often grazes zero, so the plasmon can be many eV wide, and another zero could have counted. Its energy hasn't been tested against measurement."], "values": {"unscreened_plasma_energy_of_free_electrons_eV": 3.5, "least_unscreened_plasma_energy_over_polarisations_eV": 2.84, "polarisation_of_plasmon_and_onset": "across c", "lowest_plasmon_eV": 23.18, "interband_onset_eV": null, "reflectance_percent": {"450 nm": 69, "550 nm": 64, "633 nm": 66, "650 nm": 66}, "permittivity_at_633_nm": {"ε1": -4.5, "ε2": 36}, "dip_in_reflectance": {"wavelength_nm": 530, "reflectance_percent": 64}, "interband_ε2": {"0.5 eV": 113, "0.75 eV": 79, "1 eV": 60, "1.25 eV": 55, "1.5 eV": 42, "2 eV": 36, "3 eV": 18, "5 eV": 6.4}, "plasmonic_quality_−ε1/ε2_at_633_nm": 0.12, "colour_CIELAB": {"L*": 85, "a*": 3, "b*": -2, "C*": 3}, "sunlight_absorbed_by_an_opaque_piece_percent": 32, "daylight_through_a_10_nm_film_percent": 13, "width_of_hyperbolic_range_eV": 0.0, "absorption_of_a_small_sphere_in_water_um2_per_um3": {"400 to 700 nm": 9.4, "700 to 1350 nm": 2.8}, "mean_interband_ε2_from_800_to_2500_nm": 67}, "structure": {"cell": {"a": 3.843, "c": 7.583}, "sites": [["Rh", "2a", 0, 0, 0], ["Rh", "2c", 0, 0.5, 0.25], ["Pt", "2b", 0, 0, 0.5], ["Zn", "2d", 0, 0.5, 0.75]], "relaxed_in": "r²SCAN", "starting_structure": "a calculated one from the Alexandria database"}, "ground_state": {"method": "r²SCAN", "program": "dft", "energy_above_hull_meV_per_atom": 50, "magnetic_order": "none"}, "notes_on_the_results": {"notes": ["The free electrons' plasma energy is 3.50 eV (3.8 across c and 2.8 along c). The plasmon is given for light polarised across c, where the crystal conducts best. That polarisation's ε₁ first rises through zero at 7.77 eV, but with an ε₂ of 3.4 that is too damped to count as a plasmon. With such a loss a zero counts only if its width is under a fifth of its energy, and this one's width is 5.97 eV. The lowest zero that is sharp, or has little loss, is the plasmon at 23.18 eV.", "For light polarised across c, the ε₂ of the transitions between bands is already over 1 at 0.3 eV, the lowest energy that is looked at, so no onset is given. A clear window, in which it stays under 1 just above the plasmon, is looked for only where the plasmon lies under 5 eV.", "At 633 nm, by axis, ε is −10 + 30i across c and 7.5 + 49i along c.", "The absorption of a small sphere of it in water has no strong, clear peak between 0.5 and 5 eV, but rises to 86 μm² per μm³ by 5 eV. The sphere's plasmon needs ε₁ near −3.5 and a small ε₂.", "From 0.38 eV to 2.03 eV, ε₁ is negative for one polarisation and positive for another, and that is the widest of several such stretches. But to count as hyperbolic it has to be larger in size than ε₂ in both, and no such range is 0.05 eV wide. Within that stretch it comes nearest at 1.60 eV, where ε is −20 + 39i across c and 19 + 38i along c."]}, "run_times": {"this_property": ["r²SCAN single point with independent-particle optics (4 atoms, 1,024 k-points, 67 bands, k·p interpolation between the k-points): 49 s on 4 vCPUs (Intel Xeon)."]}}